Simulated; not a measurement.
{"fragment": "SiH3N(CH3)2", "formula": "SiC2H9N", "face": "NbSi₂(10-12)", "about": "Part of a network of reactions for the thermal atomic layer deposition of NbSi2 on itself. The slab was cut from the crystal at rev-vdW-DF2's lattice (a = 4.810, c = 6.607 Å), and is 7.6 Å thick, with its lowest 52% of atoms held and Si outermost. In rev-vdW-DF2 it had the lowest surface energy, by only 1 to 3%, of 24 endings of 6 low-index faces that aren't polar, each in its smallest cell, at chemical potentials midway between those of the film's equilibria with its two neighbouring solids. In rev-vdW-DF2's tests of this slab with Cl, CO and an adatom, a finer k-mesh than the energies' moved an energy of adsorption by up to 0.006 eV (0.5%), a wider cell (where the site was the same) by 0.01 eV (1.0%), and more held layers by 0.03 eV (2.5%), where the percentages are of those energies' mean size.", "method": "Plane-wave PAW DFT. rev-vdW-DF2 made the structures and vibrations, from starts that learned potentials proposed, and r²SCAN+rVV10, optB88-vdW and RPBE are single points on those structures. optB88-vdW is close kin to rev-vdW-DF2, so their agreement shows little, and RPBE has no dispersion, so it binds large fragments too weakly. A star marks what is adsorbed. Each fragment is alone in its cell on a clean face, where a film that grows is crowded and rough. Energies are electronic, with no zero-point energy unless they say so. The slab is Nb27Si60, with its lowest 45 atoms held, in a cell of 1.53 nm² by 25 Å, with a dipole correction. Its k-mesh is 2×2 shifted for structures and 3×3 shifted for energies, which are extrapolated from a Gaussian smearing of 0.2 eV. Each energy had a search for lower electronic states. rev-vdW-DF2's also tested for a magnet, and the other methods have spin only where it found one. Free molecules and solids were relaxed in rev-vdW-DF2 too, in cells and meshes of their own, and each method has one cutoff for them and the slab. Atoms count as bonded within 1.22 times the sum of their covalent radii plus 0.1 Å, and hollows of different stacking aren't told apart. Wavenumbers are with the slab held still, so by the reduced mass the stretch of a bond to one of its atoms is too low, by up to about half where that atom is much the lighter.", "search": "The learned potential PET-MAD relaxed 112 starts, which were made by bringing the free molecule down onto the face, and as that could put its centre on the slab, 48 more that were docked. It then tried 64 changes to the lowest. Another learned potential relaxed 144 more starts. DFT relaxed 3 of the proposed structures.", "known_errors": ["Against 9 binding energies of H, O and small molecules on Ru, Rh and Ir, derived from measurements, the mean absolute error was 0.33 eV (29% of the mean size) in rev-vdW-DF2, 0.49 (43%) in r²SCAN+rVV10, 0.33 (29%) in optB88-vdW and 0.29 (25%) in RPBE. In rev-vdW-DF2, all of them were too strong. RPBE's error is mostly that of NH₃ and two alkanes, which it binds too weakly or not at all. In rev-vdW-DF2, 7 differences between them of over 0.2 eV (0.61 on average) were 25% off, and 100% had the right sign. So rev-vdW-DF2 missed our pass mark (0.2 eV and 25%, with differences under 50% off and 85% right in sign). Trends between faces are barely tested. No measured case had a halogen, a precursor or a large ligand, or was on Mo or a compound.", "A random 75 early fragments were searched again, about three times as hard and from another seed. In rev-vdW-DF2 that found a state over 0.1 eV lower (3% of a mean formation energy) in 6 of them, by at most 0.8 eV. The larger ones among them had had about 50 to 65 starts on PET-MAD, where later ones have 112."], "first_starts_that_became_something_else_on_PET-MAD": {"SiH2N(CH3)2* + H*": 13, "SiHN(CH3)2* + 2 H*": 1}, "adsorption_energy_eV": {"reaction": "SiH3N(CH3)2(g) → SiH3N(CH3)2*", "rev-vdW-DF2": -1.71, "r²SCAN+rVV10": -1.84, "optB88-vdW": -1.52, "RPBE": -0.55, "range": "1.29 eV, 92% of their mean size (0.32 eV without RPBE)", "signs": "agree"}, "formation_energy_eV": {"reaction": "2 CH4(g) + NH3(g) + SiH4(g) → SiH3N(CH3)2* + 3 H2(g)", "rev-vdW-DF2": -0.09, "r²SCAN+rVV10": 0.02, "optB88-vdW": 0.05, "RPBE": 1.58, "range": "1.67 eV, 384% of their mean size (0.14 eV without RPBE)", "signs": "differ"}, "desorption": {"about": "Whole, by detailed balance with an ideal gas, assuming that every collision sticks with no barrier, on 15 sites a nm². It may react sooner. The adsorbate's atoms vibrate harmonically on a rigid slab, with imaginary modes and those under 50 cm⁻¹ raised to that, which understates the entropy of what is loosely bound.", "°C": [200, 300, 400], "rev-vdW-DF2_zero_point_change_on_adsorbing_eV": 0.03, "free_energy_of_adsorption_at_10_Pa_eV": {"rev-vdW-DF2": [-0.25, 0.05, 0.35], "r²SCAN+rVV10": [-0.38, -0.08, 0.22], "optB88-vdW": [-0.07, 0.23, 0.53]}, "log10_rate_constant_per_s": {"rev-vdW-DF2": [1.3, 4.4, 6.5], "r²SCAN+rVV10": [-0.1, 3.2, 5.5], "optB88-vdW": [3.3, 6.0, 7.9], "range": [3.4, 2.8, 2.4]}, "unbound_at_this_structure_or_too_weakly_bound_for_a_rate_in": ["RPBE"]}, "in_rev-vdW-DF2": {"bonded": "N to 1 Si; Si to 2 Nb and 1 Si; H to 1 Nb (×2)", "bonds_to_the_slab_Å": {"N5–Si(s)": [1.98], "Si10–Si(s)": [2.56], "Si10–Nb(s)": [2.64, 2.66], "H12–Nb(s)": [1.92], "H13–Nb(s)": [1.9]}, "own_bonds_Å": {"C1–N5": 1.48, "N5–C6": 1.48, "N5–Si10": 1.9, "Si10–H11": 1.5, "Si10–H12": 1.7, "Si10–H13": 1.67}, "bader_charge_e": -0.71, "bader_charges_e": {"C1": 0.29, "N5": -1.49, "C6": 0.28, "Si10": 1.84}, "work_function_eV": {"clean": 4.98, "with_it": 4.2}, "d_band_centre_of_the_bonded_atoms_when_clean_eV": 0.62, "largest_move_of_a_slab_atom_Å": 0.16, "wavenumbers_cm-1": "94 112 121 184 198 203 229 310 343 352 425 524 566 638 700 725 890 1009 1072 1087 1108 1145 1206 1255 1382 1408 1413 1427 1428 1443 1449 1464 2111 2927 2930 2993 2996 3021 3031", "structure_Å": "C1 0.00 0.00 2.62; H2 -0.72 0.63 2.07; H3 -0.37 -0.17 3.64; H4 0.97 0.53 2.66; N5 0.17 -1.31 1.94; C6 1.10 -2.14 2.74; H7 2.05 -1.59 2.86; H8 0.66 -2.34 3.72; H9 1.30 -3.09 2.22; Si10 -1.39 -2.14 1.24; H11 -2.27 -2.44 2.41; H12 -2.01 -0.62 0.83; H13 -0.48 -3.55 1.22; Si(s) 0.69 -1.26 0.03; Nb(s) -1.78 -0.86 -1.06; Nb(s) -0.43 -3.70 -0.67"}, "doubts": ["Some of these results are doubtful; see the notes after them."], "notes_on_the_results": {"doubts": ["In DFT 2 of its 3 starts didn't stay whole, and the lowest of those became SiH2N(CH3)2* + H*, so this minimum may be a high and short-lived one, whose energy is no guide to how strongly the face binds it."]}, "run_times": ["a search for a fragment's poses with the learned potential PET-MAD (100 atoms): 944 s on 16 vCPUs (AMD EPYC).", "relaxations with a learned potential, and not DFT (100 atoms): 33 s on one shared H100.", "rev-vdW-DF2 relaxation of a slab, 4 runs (87 to 100 atoms): 33 to 271 s each on 16 vCPUs (AMD EPYC, Intel Xeon).", "rev-vdW-DF2 single point on a slab, with a search for lower electronic states, 3 runs (87 to 100 atoms): 16 to 854 s each on 16 vCPUs (AMD EPYC, Intel Xeon).", "r²SCAN+rVV10 single point on a slab, with a search for lower electronic states, 2 runs (87 to 100 atoms): 89 to 428 s each on 16 vCPUs (AMD EPYC, Intel Xeon).", "optB88-vdW single point on a slab, with a search for lower electronic states, 2 runs (87 to 100 atoms): 48 to 269 s each on 16 vCPUs (AMD EPYC, Intel Xeon).", "RPBE single point on a slab, with a search for lower electronic states, 2 runs (87 to 100 atoms): 24 to 112 s each on 16 vCPUs (AMD EPYC, Intel Xeon).", "rev-vdW-DF2 force constants of an adsorbate by finite differences in the DFT code, 3 runs (100 atoms): 392 to 1,095 s each on 16 vCPUs (AMD EPYC, Intel Xeon)."]}